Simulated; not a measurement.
{"formula": "Na3SnSi3O9F", "space_group": "C2/m", "property": "lattice thermal conductivity", "of": {"temperature_K": 600}, "method": {"name": "the phonons' Boltzmann equation with three-phonon, four-phonon and isotope scattering, and wave-like tunnelling between branches, on forces from r²SCAN", "program": "The DFT code, phono3py 4.13 and FourPhonon 1.3, with our own scripts for the force constants", "known_error": "In our test of r²SCAN near 300 K on 7 crystals with such strongly damped phonons, it was typically a factor of 1.4 from the measured value, and mostly too low."}, "notes": ["The conductivity is a mean over directions, for the perfect lattice as it is at 0 K, whether or not that survives to this temperature.", "The force constants were fitted to the forces in 70 randomly displaced supercells, with Born charges found by perturbation theory with r²SCAN.", "The strongest bonds set the cubic forces' share, which says little of a loosely held atom.", "The carriers' medians are weighted by the heat that each mode carries, and that of the free path needn't be the product of the other two. These medians follow whichever modes still carry the heat, so more scattering can raise them.", "Branches are counted from the lowest at each wavevector.", "The phonons' mesh has 126 wavevectors, and a listed mode's share of the heat is that of all its equivalent wavevectors together. The modes nearest Γ also stand for the longer waves that the mesh misses, so their shares, and those of the lowest frequencies, depend on the mesh. The four-phonon rates are sampled at random, so the lifetime and share of a mode that is scattered mostly that way can be far off.", "Tunnelling between branches is in the conductivity, and is left out of the shares of the heat and of the medians.", "An element's sites are numbered in the order in which the structure lists them.", "Wavevectors q are in the reciprocal axes of the conventional cell. After ≡ comes the shortest equivalent one.", "The values leave out spin–orbit coupling.", "The remaining notes are on the crystal's structure and ground state.", "The gap in r²SCAN is typically 20 to 30% too narrow, by our tests."], "caution": "Some of these results are doubtful; see the notes after them.", "values": {"conductivity_W_per_m_K": 1.7, "conductivity_by_axis_W_per_m_K": {"a": 1.7, "b": 1.6, "c": 1.8}, "principal_conductivities_W_per_m_K": [1.6, 1.6, 2.0], "isotopically_pure_conductivity_W_per_m_K": 1.7, "conductivity_in_100_nm_grains_W_per_m_K": 1.6, "conductivity_by_axis_within_one_100_nm_grain_W_per_m_K": {"a": 1.5, "b": 1.5, "c": 1.6}, "frequency_below_which_heat_is_carried_in_100_nm_grains_cm-1": {"50%": 63, "90%": 378}, "percent_of_heat_by_the_lowest_three_branches_in_100_nm_grains": 57, "lattice_thermal_diffusivity_mm2_per_s": 0.62, "isochoric_heat_capacity_MJ_per_m3_K": 2.79, "heat_carriers": {"median_free_path_nm": 8.0, "median_speed_km_per_s": 3.0, "median_lifetime_ps": 2.8, "percent_of_heat_capacity_that_carries_half_the_heat": 0.4}, "frequency_below_which_heat_is_carried_cm-1": {"50%": 55, "90%": 308}, "percent_of_heat_by_frequency_cm-1": {"0 to 100": 70, "100 to 200": 15, "200 to 300": 5, "300 to 400": 2, "400 to 500": 2, "500 to 600": 2, "over 600": 4}, "percent_of_heat_by_branch": {"1": 19, "2": 31, "3": 13, "4": 3, "5": 1, "6": 2, "7 to 102": 32}, "modes_that_carry_the_most_heat": [{"branch": 2, "at": "q = (0, 0, 1/7)", "equivalent_wavevectors": 2, "frequency_cm-1": 29, "speed_km_per_s": 3.8, "lifetime_ps": 15, "percent_of_heat": 5.2}, {"branch": 3, "at": "q = (0, 1/3, 0)", "equivalent_wavevectors": 2, "frequency_cm-1": 48, "speed_km_per_s": 5.9, "lifetime_ps": 5.3, "percent_of_heat": 4.7}, {"branch": 2, "at": "q = (1/3, 0, 0)", "equivalent_wavevectors": 2, "frequency_cm-1": 39, "speed_km_per_s": 3.7, "lifetime_ps": 8.3, "percent_of_heat": 4.0}, {"branch": 1, "at": "q = (1/3, 0, −1/7)", "equivalent_wavevectors": 2, "frequency_cm-1": 35, "speed_km_per_s": 3.6, "lifetime_ps": 8.1, "percent_of_heat": 3.7}, {"branch": 3, "at": "q = (0, 0, 1/7)", "equivalent_wavevectors": 2, "frequency_cm-1": 55, "speed_km_per_s": 6.3, "lifetime_ps": 3.7, "percent_of_heat": 3.7}, {"branch": 2, "at": "q = (0, 1/3, 1/7)", "equivalent_wavevectors": 4, "frequency_cm-1": 42, "speed_km_per_s": 3.6, "lifetime_ps": 6.2, "percent_of_heat": 3.7}, {"branch": 2, "at": "q = (1/3, 0, −1/7)", "equivalent_wavevectors": 2, "frequency_cm-1": 44, "speed_km_per_s": 3.3, "lifetime_ps": 8.9, "percent_of_heat": 3.4}, {"branch": 2, "at": "q = (0, 1/3, 0)", "equivalent_wavevectors": 2, "frequency_cm-1": 26, "speed_km_per_s": 3.1, "lifetime_ps": 14, "percent_of_heat": 3.3}], "heat_capacity_weighted_anharmonic_linewidth_percent_of_frequency": 6.5, "that_linewidth_without_four_phonon_scattering_percent": 4.2, "cubic_forces_at_classical_thermal_displacements_percent_of_harmonic": 21, "four_phonon_percent_of_heat_carrying_phonons_scattering": 30, "tunnelling_percent_of_conductivity": 47}, "structure": {"cell": {"a": 10.561, "b": 13.98, "c": 6.527, "beta": 111.78}, "sites": [["Na", "4i", 0.0112, 0, 0.7626], ["Na", "8j", 0.2423, 0.1356, 0.5796], ["Sn", "4g", 0, 0.2238, 0], ["Si", "4h", 0, 0.2856, 0.5], ["Si", "8j", 0.2023, 0.3895, 0.8986], ["O", "4i", 0.3421, 0, 0.0915], ["O", "8j", 0.051, 0.2227, 0.3387], ["O", "8j", 0.1287, 0.3539, 0.6405], ["O", "8j", 0.1347, 0.114, 0.0364], ["O", "8j", 0.1496, 0.3245, 0.0549], ["F", "4i", 0.1491, 0, 0.5693]], "relaxed_in": "r²SCAN", "starting_structure": "a measured one from the Crystallography Open Database"}, "ground_state": {"method": "r²SCAN", "program": "dft", "energy_above_hull_meV_per_atom": 0, "magnetic_order": "none"}, "notes_on_the_results": {"notes": ["The direction of the lowest principal value lies along b.", "The conductivity would be 27% higher without four-phonon scattering, and unchanged in the relaxation-time approximation.", "Our own correction for the longest sound waves, which phono3py's mesh samples poorly, gives 10% of the conductivity.", "The grains' walls are taken to scatter every phonon. The conductivity in grains includes 0.82 W/(m K) of tunnelling, which was calculated again with the walls' scattering added to the modes' widths. The values by axis within one grain include tunnelling.", "Tunnelling isn't calculated again for the mean values without four-phonon scattering and with one isotope of each element, but is held at 0.82 W/(m K).", "By the fitted force constants, the lowest optical mode at Γ is 58 cm⁻¹, with 64% of its kinetic energy on O (31% on O3 and 17% on O2), 16% on Sn and 14% on Si (14% on Si2); and the lowest mode of the waves that double the cell, at the zone-boundary point q = (1, 0, 0) ≡ (0, 1, 0), is 37 cm⁻¹, with 65% of its kinetic energy on O (25% on O3 and 14% on O1), 15% on Sn and 14% on Na (12% on Na2). Under 40 cm⁻¹ the fit can be off by tens of cm⁻¹, and can hide a weak instability. A mode can be low because its atoms are heavy, so these shares needn't show which atom is held most loosely.", "At 600 K its phonons are strongly damped. Heat then also shifts their frequencies, which is left out, and can change the value by a third or more.", "A separate calculation of its harmonic spectrum, by frozen waves, found no imaginary mode at its own wavevectors."]}, "run_times": {"this_property": ["Drawing of randomly displaced supercells: 5 s on 4 vCPUs (AMD EPYC).", "r²SCAN single point, 74 runs: from 7 s (102 atoms, 4 k-points) to 40 s (136 atoms, 2×2×2 k-mesh) on 16 vCPUs, summing to 21 min.", "r²SCAN DFPT permittivity and Born charges with their ground state (34 atoms, 24 k-points, further k-points of its own for the field's response): 26 s on 16 vCPUs (AMD EPYC).", "phono3py and FourPhonon, phonon Boltzmann transport with three-phonon scattering and randomly sampled four-phonon processes, after a fit of force constants to given forces (34 atoms, 126 three-phonon q-points): 12 min on 16 vCPUs (AMD EPYC).", "Together these used 9.1 vCPU-hours."]}}